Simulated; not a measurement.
{"formula": "Ta5CrMn4", "space_group": "P4/mmm", "property": "orbital make-up of the electronic states", "method": {"name": "r²SCAN, with Löwdin's projections of the states", "program": "our DFT code", "known_error": "In our tests on 61 crystals, our DFT code and VASP agreed within 0.05 eV on a centre and 1 point on a share nine times in ten, but another choice of orbitals often changes a share by 10 to 60% of itself, and typically moves a centre by 0.1 eV, or by 0.3 for an early metal's d and 0.7 for a metal's p."}, "notes": ["Our DFT code projects the states on free atoms' orbitals, made orthogonal by Löwdin's method, and our own script averages over energy, so counts and shares are approximate.", "A shell's centre is the mean energy of the middle 80% of its filled states, over all its element's atoms, and its marks are the means around their 10% and 90% points. Its count includes its share of the bonds, so a formally empty shell has one too.", "Energies are from the Fermi level, and states are counted down to −12 eV, or −17 for Ta 5d and Cr 3d. A shell may have gaps between its marks, so its centre is a mean and needn't be a level. Weight in a distant band can pull a mark far out, and the centre too.", "Densities of states are of both spins, and are converged to about 5%, except beside narrow peaks and in dips. Those at the Fermi level are averaged over about 0.1 eV, so beside a steep edge they take in its tail.", "The rest of the states lies in shells that aren't named, such as most elements' outer s, or in no orbital, as between the atoms. Most metals' empty p shells aren't projected on, so their neighbours' counts and shares take in part of that weight.", "These states are calculated without spin–orbit coupling, which would split Ta 5d.", "The remaining notes are on the crystal's structure and ground state.", "r²SCAN puts the magnetic metals Cr, Fe and Co too low in energy beside many of their compounds, so one that has been made can seem unstable, most of all where that element is among its competing phases.", "r²SCAN can give a metal moments that are too large, or that the real one lacks, and can choose the wrong order."], "values": {"filled_shells": {"Ta 5d": {"electrons_per_atom": 4.0, "centre_eV": -2.69, "lower_mark_eV": -4.5, "upper_mark_eV": -1.1}, "Cr 3d": {"electrons_per_atom": 5.2, "centre_eV": -1.7, "lower_mark_eV": -3.6, "upper_mark_eV": -0.5}, "Mn 3d": {"electrons_per_atom": 6.0, "centre_eV": -1.86, "lower_mark_eV": -3.7, "upper_mark_eV": -0.8}}, "states_at_the_fermi_level_per_eV_per_atom": 0.32, "mean_states_per_eV_per_atom_in_ranges_from_the_fermi_level": {"−1.5 to 0 eV": 1.22, "−0.3 to 0 eV": 0.33, "0 to 0.3 eV": 0.33, "0 to 1.5 eV": 0.84}, "shares_at_the_fermi_level_percent": {"Mn 3d": 34, "Ta 5d": 24, "Cr 3d": 21, "the rest": 21}, "states_at_the_fermi_level_per_eV_per_atom_of_its_element": {"Ta 5d": 0.16, "Cr 3d": 0.69, "Mn 3d": 0.27}}, "structure": {"cell": {"a": 3.052, "c": 15.306}, "sites": [["Ta", "1a", 0, 0, 0], ["Ta", "2g", 0, 0, 0.1988], ["Ta", "2g", 0, 0, 0.3976], ["Cr", "1d", 0.5, 0.5, 0.5], ["Mn", "2h", 0.5, 0.5, 0.0992], ["Mn", "2h", 0.5, 0.5, 0.2977]], "relaxed_in": "r²SCAN", "starting_structure": "a calculated one from the Alexandria database"}, "ground_state": {"method": "r²SCAN", "program": "our DFT code", "energy_above_hull_meV_per_atom": 17, "magnetic_order": "ferromagnetic"}, "notes_on_the_results": {"notes": ["Within 1.5 eV of the Fermi level the density of states, per eV and atom and averaged over about 0.1 eV, is highest (2.24) at −1.25 eV. It stays above half of that from −2.58 to −0.83 eV, which reaches beyond those 1.5 eV. Within 1.5 eV of the Fermi level it is lowest (0.29) at +0.65 eV."]}, "run_times": {"this_property": ["Our DFT code, r²SCAN single point with density of states (10 atoms, 432 k-points, 2,205-point k-mesh for the density of states, spin-polarised): 48 s on 16 vCPUs (AMD EPYC)."]}}